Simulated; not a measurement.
{"formula": "MnSb2O4", "space_group": "P4_2/mbc", "property": "effective masses", "method": {"name": "r²SCAN+U without spin–orbit coupling or phonons, as the bare bands' conductivity masses, averaged over each edge's carriers at 300 K", "program": "The DFT code and BoltzTraP2 26.3.1"}, "notes": ["A carrier's mass is the harmonic mean over directions.", "The distance to the next band is the least at one k-point, among the states within 0.1 eV of the edge.", "Spin–orbit coupling on its heavy atoms can change the masses markedly.", "The moments are held in their order, which a real crystal may have lost at 300 K. Another order, even of nearly the same energy, can halve or double a heavy mass.", "Values are capped at 50 mₑ. A heavier mass is only rough, and the interpolation's noise can make it far too light.", "These masses can depend strongly on the U, and with the same U two codes differed by a quarter in one of our tests. Real carriers in such a crystal may hop as small polarons, which are left out.", "The remaining notes are on the crystal's structure and ground state.", "In our tests on oxides of divalent Mn or Ni, the gap in r²SCAN with a U was mostly too narrow, by up to 1.8 eV.", "r²SCAN+U can choose the wrong magnetic order, or give one to a crystal that really has none."], "caution": "Some of these results are doubtful; see the notes after them.", "structure": {"cell": {"a": 8.763, "c": 6.007}, "sites": [["Mn", "4d", 0, 0.5, 0.25], ["Sb", "8h", 0.1676, 0.18, 0], ["O", "8g", 0.18, 0.68, 0.25], ["O", "8h", 0.1438, 0.3999, 0]], "relaxed_in": "r²SCAN+U (U = 1.7 eV on Mn)", "starting_structure": "a calculated one from the Materials Project"}, "values": {"electron_mass_mₑ": 1.2, "electron_masses_by_direction_mₑ": {"in the ab plane": 1.1, "along c": 1.3}, "electron_density_of_states_mass_mₑ": 1.2, "effective_density_of_conduction_states_at_300_K_per_cm3": 3.2e+19, "conduction_bottom_at": "Γ", "distance_to_the_next_conduction_band_of_its_spin_eV": 0.01, "hole_mass_mₑ": 4.8, "hole_masses_by_direction_mₑ": {"in the ab plane": "over 50", "along c": 1.6}, "hole_density_of_states_mass_mₑ": 12, "effective_density_of_valence_states_at_300_K_per_cm3": 1.1e+21, "valence_top_at": "M", "distance_to_the_next_valence_band_of_its_spin_eV": 0.0}, "ground_state": {"method": "r²SCAN+U", "program": "dft", "energy_above_hull_meV_per_atom": 0, "magnetic_order": "antiferromagnetic"}, "notes_on_the_results": {"notes": ["Holes, whose edge lies at M: 380 mₑ in the ab plane and 1.61 along c, with a harmonic mean of 4.79. Their density-of-states mass, with all bands and valleys, is 12.5 mₑ. Two bands of one spin meet at the edge."], "on_the_method": {"known_error": "We have no test on magnets or on bands as narrow as its holes', whose masses depend strongly on the functional and the U, and whose real carriers often hop as small polarons."}}, "run_times": {"this_property": ["r²SCAN+U single point with band energies, 7 runs (28 atoms, 90 k-points, spin-polarised): from 37 s (bands at 1 k-point) to 3.7 min (bands at 320 k-points) on 16 vCPUs (AMD EPYC), summing to 14 min.", "BoltzTraP2, band interpolation and Boltzmann transport (28 atoms, 12 bands, 380 irreducible k-points): 18 s on 4 vCPUs (AMD EPYC).", "Together these used 3.9 vCPU-hours."]}}